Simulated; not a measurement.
{"formula": "K3SbSe3S", "space_group": "R3c", "property": "orbital make-up of the electronic states", "method": {"name": "r²SCAN+rVV10, with Löwdin's projections of the states", "program": "our DFT code", "known_error": "In our tests on 61 crystals, our DFT code and VASP agreed within 0.05 eV on a centre and 1 point on a share nine times in ten, but another choice of orbitals often changes a share by 10 to 60% of itself, and typically moves a centre by 0.1 eV, or by 0.3 for an early metal's d and 0.7 for a metal's p."}, "notes": ["Our DFT code projects the states on free atoms' orbitals, made orthogonal by Löwdin's method, and our own script averages over energy, so counts and shares are approximate.", "A shell's centre is the mean energy of the middle 80% of its filled states, over all its element's atoms, and its marks are the means around their 10% and 90% points. Its count includes its share of the bonds, so a formally empty shell has one too.", "Energies are from the valence-band top, and states are counted down to −17 eV. A shell may have gaps between its marks, so its centre is a mean and needn't be a level. Weight in a distant band can pull a mark far out, and the centre too.", "The shares of the highest filled and the lowest empty state are means over any states that are degenerate with them. Those within 0.3 eV can differ, since a flatter band nearby can outweigh that state.", "The rest of the states lies in shells that aren't named, such as most elements' outer s, or in no orbital, as between the atoms. Most metals' empty p shells aren't projected on, so their neighbours' counts and shares take in part of that weight.", "These states are calculated without spin–orbit coupling, which would split Sb 5p and Se 4p.", "The remaining notes are on the crystal's structure and ground state.", "The gap in r²SCAN+rVV10 is typically 20 to 30% too narrow, by our tests."], "values": {"filled_shells": {"K 3p": {"electrons_per_atom": 6.0, "centre_eV": -12.96, "lower_mark_eV": -13.1, "upper_mark_eV": -12.7}, "Sb 5s": {"electrons_per_atom": 1.4, "centre_eV": -9.91, "lower_mark_eV": -13.6, "upper_mark_eV": -7.5}, "Sb 5p": {"electrons_per_atom": 2.6, "centre_eV": null, "lower_mark_eV": null, "upper_mark_eV": -3.0}, "Se 4p": {"electrons_per_atom": 4.8, "centre_eV": -1.23, "lower_mark_eV": -3.8, "upper_mark_eV": -0.3}, "S 3p": {"electrons_per_atom": 4.9, "centre_eV": -1.44, "lower_mark_eV": -3.9, "upper_mark_eV": -0.4}}, "shares_within_0.3_eV_of_the_valence_band_top_percent": {"Se 4p": 83, "S 3p": 15, "the rest": 2}, "shares_within_0.3_eV_of_the_conduction_band_bottom_percent": {"Se 4p": 52, "Sb 5s": 27, "S 3p": 12, "Sb 5p": 1, "the rest": 8}, "shares_of_the_highest_filled_state_percent": {"Se 4p": 97, "S 3p": 1, "the rest": 2}, "shares_of_the_lowest_empty_state_percent": {"Se 4p": 49, "Sb 5s": 30, "S 3p": 13, "the rest": 8}}, "structure": {"cell": {"a": 11.346, "c": 13.231}, "sites": [["K", "18b", 0.0166, 0.4839, 0], ["Sb", "6a", 0, 0, 0.0137], ["Se", "18b", 0.0927, 0.5326, 0.7412], ["S", "6a", 0, 0, 0.3363]], "relaxed_in": "r²SCAN+rVV10", "starting_structure": "a calculated one, made by putting other elements into a structure from the Materials Project or the Crystallography Open Database and relaxing it with the learned potential PET-OMat"}, "ground_state": {"method": "r²SCAN+rVV10", "program": "our DFT code", "energy_above_hull_meV_per_atom": 1, "magnetic_order": "none"}, "notes_on_the_results": {"notes": ["Part of Sb 5p lies far down, among the s bands, which pull its lower mark down to −11.7 eV, and can pull its centre too, which comes out at −4.94 eV, so neither is given as a value.", "The highest energy at which K 3p holds most of the states is −12.46 eV, and the next band begins 0.65 eV above that."]}, "run_times": {"this_property": ["Our DFT code, r²SCAN+rVV10 single point with density of states (16 atoms, 4×4×4 k-mesh, 7×7×7 k-mesh for the density of states): 92 s on 16 vCPUs (Intel Xeon)."]}}